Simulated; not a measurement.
{"formula": "Sc3Ir2Ga4", "space_group": "C2/m", "property": "orbital make-up of the electronic states", "method": {"name": "r²SCAN, with Löwdin's projections of the states", "program": "our DFT code", "known_error": "In our tests on 61 crystals, our DFT code and VASP agreed within 0.05 eV on a centre and 1 point on a share nine times in ten, but another choice of orbitals often changes a share by 10 to 60% of itself, and typically moves a centre by 0.1 eV, or by 0.3 for an early metal's d and 0.7 for a metal's p."}, "notes": ["Our DFT code projects the states on free atoms' orbitals, made orthogonal by Löwdin's method, and our own script averages over energy, so counts and shares are approximate.", "A shell's centre is the mean energy of the middle 80% of its filled states, over all its element's atoms, and its marks are the means around their 10% and 90% points. Its count includes its share of the bonds, so a formally empty shell has one too.", "Energies are from the Fermi level, and states are counted down to −12 eV, or −17 for Sc 3d, Ga 4s and Ga 4p. A shell may have gaps between its marks, so its centre is a mean and needn't be a level. Weight in a distant band can pull a mark far out, and the centre too.", "Densities of states are of both spins, and are converged to about 5%, except beside narrow peaks and in dips. Those at the Fermi level are averaged over about 0.1 eV, so beside a steep edge they take in its tail.", "The rest of the states lies in shells that aren't named, such as most elements' outer s, or in no orbital, as between the atoms. Most metals' empty p shells aren't projected on, so their neighbours' counts and shares take in part of that weight.", "The d shell of Sc is wide enough to take in part of the neighbours' states, so its weight in the filled states and at the Fermi level can be too high.", "These states are calculated without spin–orbit coupling, which would split Ir 5d."], "structure": {"cell": {"a": 9.893, "b": 4.4, "c": 8.056, "beta": 119.12}, "sites": [["Sc", "2a", 0, 0, 0], ["Sc", "4i", 0.3325, 0, 0.339], ["Ir", "4i", 0.3944, 0, 0.7264], ["Ga", "4i", 0.0797, 0, 0.4087], ["Ga", "4i", 0.3132, 0, 0.9771]], "relaxed_in": "r²SCAN", "starting_structure": "a calculated one from the Alexandria database"}, "values": {"filled_shells": {"Sc 3d": {"electrons_per_atom": 1.8, "centre_eV": -2.28, "lower_mark_eV": -6.0, "upper_mark_eV": -0.4}, "Ir 5d": {"electrons_per_atom": 8.0, "centre_eV": -2.76, "lower_mark_eV": -4.4, "upper_mark_eV": -1.3}, "Ga 4s": {"electrons_per_atom": 1.1, "centre_eV": -6.89, "lower_mark_eV": -9.0, "upper_mark_eV": -2.5}, "Ga 4p": {"electrons_per_atom": 2.4, "centre_eV": -3.06, "lower_mark_eV": -6.9, "upper_mark_eV": -0.6}}, "states_at_the_fermi_level_per_eV_per_atom": 0.43, "mean_states_per_eV_per_atom_in_ranges_from_the_fermi_level": {"−1.5 to 0 eV": 0.54, "−0.3 to 0 eV": 0.43, "0 to 0.3 eV": 0.47, "0 to 1.5 eV": 0.49}, "shares_at_the_fermi_level_percent": {"Sc 3d": 41, "Ga 4p": 30, "Ir 5d": 20, "Ga 4s": 3, "the rest": 6}, "states_at_the_fermi_level_per_eV_per_atom_of_its_element": {"Sc 3d": 0.54, "Ir 5d": 0.38, "Ga 4s": 0.027, "Ga 4p": 0.3}}, "ground_state": {"method": "r²SCAN", "program": "our DFT code", "energy_above_hull_meV_per_atom": 33, "magnetic_order": "none"}, "notes_on_the_results": {"notes": ["Within 1.5 eV of the Fermi level the density of states, per eV and atom and averaged over about 0.1 eV, is highest (0.88) at +1.40 eV. Within 1.5 eV of the Fermi level it is lowest (0.24) at +0.65 eV."]}, "run_times": {"this_property": ["Our DFT code, r²SCAN single point with density of states (9 atoms, 9×9×9 k-mesh, 17×17×17 k-mesh for the density of states): 74 s on 16 vCPUs (AMD EPYC)."]}}